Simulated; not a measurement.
{"formula": "Pb3IrO7", "space_group": "Cmcm", "property": "band gap", "method": {"name": "HSE06, without phonons or spin–orbit coupling", "program": "The DFT code (and the DFT code for the ground state's spin–orbit coupling)", "known_error": "In our one test on a magnet of a 4d or 5d metal HSE06's gap was about 2 eV wider than the measured one, and in 44 magnetic insulators of 3d metals it missed by 0.7 eV on average."}, "notes": ["Whether the gap is direct is judged in the zone of the magnetic cell, which is twice as large as the crystal's primitive cell and folds its bands.", "Spin–orbit coupling, which is left out, may narrow or close this gap.", "In our tests on 186 insulators with lead, it took 0.3 eV off the gap in the median, and up to 1.4.", "HSE06 with spin–orbit coupling isn't set up here for magnets.", "An atomic sphere holds only a third to three quarters of a 4d or 5d ion's spin.", "The remaining notes are on the crystal's structure and ground state.", "The ground state's two gaps alone don't show whether spin–orbit coupling has inverted the bands.", "The magnetic orders were compared without spin–orbit coupling, which is strong on Ir, and can change which is lowest.", "r²SCAN can choose the wrong magnetic order, or give one to a crystal that really has none."], "caution": "Some of these results are doubtful; see the notes after them.", "structure": {"cell": {"a": 10.5, "b": 7.585, "c": 7.474}, "sites": [["Pb", "4a", 0, 0, 0], ["Pb", "8g", 0.2229, 0.2729, 0.25], ["Ir", "4b", 0, 0.5, 0], ["O", "4c", 0, 0.4146, 0.25], ["O", "8g", 0.1581, 0.0031, 0.25], ["O", "16h", 0.1292, 0.3158, 0.5258]], "relaxed_in": "r²SCAN", "starting_structure": "a calculated one from the Alexandria database"}, "values": {"band_gap_eV": 0.72, "gap_type": "direct", "least_direct_gap_eV": 0.72, "band_gap_with_spin_orbit_eV": null, "sizes_of_the_largest_moments_within_atomic_spheres_μB": {"Ir": 0.48}}, "ground_state": {"method": "r²SCAN", "program": "The DFT code, and the DFT code for spin–orbit coupling, in r²SCAN's locally collinear form", "energy_above_hull_meV_per_atom": 24, "band_gap_eV": 0.12, "band_gap_with_spin_orbit_eV": 0.07, "magnetic_order": "antiferromagnetic"}, "notes_on_the_results": {"notes": ["HSE06 can hold up moments and open a false gap in a compound of a 4d or 5d metal that is really a metal, as many ruthenates and molybdates are.", "The remaining notes are on the crystal's structure and ground state.", "The crystal lies 24 meV per atom above another structure of this formula, one built by analogy with a form of Nd₃IrO₇, in space group Cmcm too but with its atoms arranged differently.", "The two runs' gaps are 0.07 eV with the coupling and 0.12 eV without it. The gap with the coupling is given as it stands, so its difference from the ground state's own gap includes the change of PAW data. With the coupling, single spins ended up to 29° from their starting order and axis, so its changes include that.", "With spin–orbit coupling, Ir's spin density can point many ways within each atom, and r²SCAN has no unique form for that. The run with it takes the locally collinear form, which follows the spin's direction at each point. The gap and Ir's spin can depend strongly on that choice, and on the code. The projected form, which is the DFT code's default and takes only the spin along one axis, tends to give narrower gaps, and the multicollinear form wider ones. None is known to be the most accurate."]}, "run_times": {"this_property": ["HSE06 single point with band energies, 3 runs (44 atoms, 18 k-points, spin-polarised): from 2.7 min (bands at 7 k-points) to 3.8 min (bands at 9 k-points) on 32 vCPUs (Intel Xeon), summing to 9.8 min.", "PBEsol+U single point, 5 runs (44 atoms, 4 k-points, spin-polarised): 22 to 47 s each on 4 vCPUs (Intel Xeon), summing to 2.6 min.", "PBEsol+U search for the lowest filling of the orbitals (44 atoms, 4 k-points, spin-polarised, light settings): 2.4 min on 4 vCPUs (Intel Xeon).", "Together these used 5.5 vCPU-hours."]}}